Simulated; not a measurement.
{"material": "amorphous SiO₂/largely crystalline HfO₂ with an oxide layer of 75% Zr and 25% Pr", "family": "dipole layers between amorphous silica and largely crystalline hafnia", "design": {"dopant": "Pr", "codopant": "Zr", "share": 75}, "added_cations_1e14_per_cm2": {"Pr": 1.81, "Zr": 5.44}, "method": "Learned potentials made this structure. NEP89 quenched the two films, and PET-MAD relaxed them, and then, with every mass set to 25 u, melted the middle of the stack at 5000 K, held it at 3200 K for 4.5 ps, cooled it to 1400 K in 9 ps and then to 100 K, and relaxed it. r²SCAN in our DFT code at 500 eV (PAW, Γ point, dipole correction) then relaxed it for up to 12 steps, towards 0.12 eV/Å. Atoms tagged 0 stayed where the potentials put them, and those tagged 2 moved as one body. The undoped stacks' and crystalline oxides' values were calculated beforehand in our DFT code, with the same PAW files. A threshold shift is the vacuum step of a blank, which is the same stack with a layer of HfO₂, less this stack's. The learned potential is poor for open 4f shells, so it melted La in place of Pr, and only the DFT relaxation tells the two apart. There Pr is trivalent, with its 4f electrons held in the core, so their levels are left out of the gap.", "check_against_measurements": "This method missed its check: for six elements, differences between mean shifts were 0.32 V off, where 0.25 was allowed and predicting no change gives 0.44. That supports a large change's direction, and not its size. The other quantities are unchecked. No measured shift was compared for Pr. No measured shift was compared for Zr.", "limits": "There is no silicon channel, gate metal or fixed charge, and the layer was put at the interface by hand. The potentials have no explicit long-range electrostatics. PET-MAD's energies favour large dipoles more than r²SCAN's do, so it probably exaggerates differences between layers. The slab's free faces can set its gap. The melt's height is fixed by an assumed volume for each oxide, which the added thickness mostly repeats.", "note": "This is one small glass. Its step scatters from glass to glass by 0.6 to 1.2 V, depending on the layer, so only the mean of many is a prediction. A state's shares are as our DFT code divides it among the atoms, and another division would give other shares.", "caution": "Some of these results are doubtful; see the notes after them.", "zero_of_the_shifts": "The blank only adds HfO₂ to HfO₂, which should shift nothing, yet its vacuum step lies 0.26 ± 0.05 V from that of the stack with no layer, for an unknown cause. So the zero of these shifts is unsure by about that much, and those from the blank were mostly more negative than the measured ones.", "threshold_shift_of_all_cells_V": {"mean": -0.261, "standard_error": 0.068, "cells": 128, "mean_from_the_stack_with_no_layer": 0.004}, "r2SCAN": {"vacuum_step_hafnia_less_silica_eV": -1.164, "slab_gap_eV": 3.843, "highest_filled_state_shares": {"O": 0.95, "Si": 0.0, "Hf": 0.05, "Zr": 0.0, "Pr": 0.0}, "lowest_empty_state_shares": {"O": 0.34, "Si": 0.0, "Hf": 0.13, "Zr": 0.52, "Pr": 0.0}, "threshold_shift_V": 0.157, "largest_force_left_eV_per_angstrom": 0.112, "dopants": {"Pr": {"effective_coordination_number": 5.32, "oxygen_bond_angstrom": 2.402, "share_of_its_oxygens_on_Si": 0.09, "share_of_its_oxygens_on_Hf": 0.82}, "Zr": {"effective_coordination_number": 5.25, "oxygen_bond_angstrom": 2.089, "share_of_its_oxygens_on_Si": 0.56, "share_of_its_oxygens_on_Hf": 0.48}}, "Si_O_Si_bridges": 40, "oxygens_on_one_Si": 16, "O_O_bonds": 0}, "structure_from_the_learned_potentials": {"cell_angstrom": [10.5, 10.5, 29.0], "elements": "O Si O Si O O O O O O Si O Si O O O O Si O Si O O O Si O O Si O O O O Si Si Si O O Si O Si O O O O O O O Si Si Si O Si O Si Si O Si O O O O Si O Si Si O O O O O O Si O O Hf O O Hf Hf Hf Hf O Hf O O Hf O Hf Hf Hf Hf O Hf O O O Hf O O Hf Hf O O O O O O O O O O O Hf Hf O O O O O Hf O Hf Hf O Hf Hf O O O Hf O O O O O O O Hf O O O O O O O O Zr O Zr O O Zr O O O O Zr Pr Zr O Zr O O O O O Pr O", "tags": "01110011101001001010010001100110000011100011000111010000011110111111101121121222211212222111122112211222212212121121222121121112222112111112121111111111111111111111111", "positions_angstrom": [[3.092, 1.121, 7.556], [1.098, 9.028, 10.268], [5.392, 5.902, 9.658], [6.636, 8.562, 10.981], [2.183, 6.984, 5.765], [3.866, 6.94, 7.806], [1.718, 2.326, 9.472], [10.322, 8.553, 9.354], [2.566, 8.278, 10.423], [9.058, 6.115, 8.474], [3.606, 8.951, 11.472], [5.565, 9.463, 7.398], [1.804, 0.98, 8.522], [10.366, 6.545, 10.848], [3.583, 2.873, 5.742], [0.832, 9.074, 6.404], [9.961, 3.567, 9.944], [8.568, 6.41, 6.964], [1.642, 10.364, 9.628], [7.041, 9.083, 7.959], [3.903, 4.361, 8.039], [0.524, 8.905, 11.778], [1.005, 6.893, 8.077], [4.42, 4.039, 6.525], [9.868, 6.897, 6.074], [6.77, 0.824, 15.947], [7.746, 2.252, 12.248], [9.535, 0.22, 5.395], [8.294, 2.97, 8.025], [0.293, 1.751, 11.725], [5.053, 8.155, 11.322], [8.001, 0.454, 5.928], [0.483, 0.132, 6.13], [3.167, 1.306, 5.951], [6.786, 10.088, 5.19], [8.024, 4.979, 6.341], [2.972, 4.678, 11.549], [5.978, 5.483, 12.314], [6.549, 5.695, 10.771], [7.524, 7.674, 7.206], [7.779, 2.079, 5.75], [0.487, 0.898, 7.577], [6.93, 9.145, 9.53], [7.351, 7.109, 10.935], [7.997, 10.326, 7.457], [5.934, 3.531, 6.732], [3.774, 6.914, 6.161], [8.402, 3.312, 9.635], [0.749, 2.884, 10.665], [3.282, 8.546, 13.002], [7.532, 3.424, 6.673], [3.297, 5.728, 12.73], [3.947, 5.738, 8.912], [5.308, 9.598, 5.801], [4.627, 8.132, 5.45], [0.841, 7.464, 6.553], [4.285, 0.281, 5.383], [7.909, 2.092, 10.646], [8.502, 1.169, 13.225], [4.72, 0.151, 14.004], [10.375, 7.477, 12.264], [4.343, 5.45, 5.697], [10.285, 6.912, 9.231], [8.229, 0.12, 16.321], [7.484, 4.55, 10.136], [1.501, 4.001, 11.578], [6.942, 9.759, 11.996], [2.93, 5.491, 10.126], [6.171, 1.951, 12.819], [1.712, 0.873, 5.319], [8.2, 7.954, 14.356], [3.777, 0.059, 11.321], [3.767, 3.002, 21.803], [6.04, 5.696, 18.819], [0.663, 10.239, 14.167], [8.968, 8.248, 23.758], [9.303, 3.263, 16.348], [10.264, 2.997, 23.386], [2.353, 8.25, 22.285], [5.016, 2.998, 23.387], [6.488, 9.998, 21.995], [0.065, 1.436, 13.67], [8.188, 9.972, 17.771], [9.017, 6.497, 21.8], [8.998, 9.857, 19.595], [8.967, 1.25, 23.757], [10.264, 6.497, 23.385], [10.266, 9.997, 23.386], [7.601, 1.248, 22.282], [3.876, 3.158, 19.677], [2.771, 9.896, 17.847], [1.269, 4.678, 18.438], [2.623, 3.228, 17.859], [9.016, 9.996, 21.8], [3.718, 8.251, 23.761], [3.958, 6.117, 16.551], [10.217, 7.968, 19.258], [3.718, 4.754, 23.762], [2.352, 4.751, 22.286], [1.482, 8.37, 18.418], [5.059, 1.892, 18.448], [0.908, 4.748, 23.808], [3.718, 1.251, 23.76], [8.968, 4.749, 23.758], [1.239, 6.5, 21.997], [7.783, 6.348, 18.156], [9.018, 2.998, 21.799], [6.161, 8.247, 23.806], [0.336, 10.341, 18.849], [6.49, 2.997, 21.997], [2.353, 5.07, 15.685], [5.016, 9.997, 23.387], [1.633, 1.227, 18.242], [7.782, 8.29, 20.181], [6.16, 1.247, 23.808], [10.326, 4.971, 16.82], [1.239, 2.998, 21.998], [1.239, 10.0, 21.998], [7.602, 4.748, 22.282], [8.231, 1.224, 20.099], [2.351, 1.249, 22.286], [8.936, 6.508, 19.689], [5.258, 5.592, 14.877], [7.601, 8.248, 22.283], [6.013, 2.651, 16.886], [2.137, 6.423, 17.923], [10.183, 4.872, 19.647], [3.767, 9.999, 21.802], [5.015, 6.497, 23.386], [6.488, 6.497, 21.995], [3.768, 6.501, 21.802], [7.72, 4.736, 20.175], [6.577, 8.098, 14.067], [0.91, 8.248, 23.81], [4.699, 2.92, 15.18], [2.738, 1.307, 19.975], [8.9, 3.124, 19.646], [9.371, 1.226, 16.029], [0.341, 3.083, 14.934], [0.91, 1.247, 23.81], [0.992, 8.15, 16.333], [6.16, 4.747, 23.808], [5.141, 4.529, 20.096], [2.423, 1.908, 13.684], [7.931, 3.735, 12.818], [0.448, 6.468, 15.481], [8.932, 7.917, 12.902], [2.526, 3.03, 15.412], [3.82, 7.623, 15.323], [7.456, 3.607, 15.463], [4.052, 1.561, 12.575], [4.035, 3.425, 11.753], [8.301, 9.503, 15.07], [0.005, 2.681, 18.284], [4.83, 7.108, 18.135], [6.649, 10.418, 13.839], [2.579, 9.709, 15.111], [6.196, 4.056, 13.912], [8.939, 6.883, 15.281], [4.649, 6.996, 13.475], [5.275, 4.569, 17.35], [0.631, 6.743, 13.495], [2.593, 8.443, 20.077], [2.038, 1.318, 16.284], [7.838, 3.028, 17.901], [4.347, 9.743, 19.539], [2.355, 4.478, 20.115]]}, "structure_after_r2SCAN": {"cell_angstrom": [10.5, 10.5, 29.0], "elements": "O Si O Si O O O O O O Si O Si O O O O Si O Si O O O Si O O Si O O O O Si Si Si O O Si O Si O O O O O O O Si Si Si O Si O Si Si O Si O O O O Si O Si Si O O O O O O Si O O Hf O O Hf Hf Hf Hf O Hf O O Hf O Hf Hf Hf Hf O Hf O O O Hf O O Hf Hf O O O O O O O O O O O Hf Hf O O O O O Hf O Hf Hf O Hf Hf O O O Hf O O O O O O O Hf O O O O O O O O Zr O Zr O O Zr O O O O Zr Pr Zr O Zr O O O O O Pr O", "tags": "01110011101001001010010001100110000011100011000111010000011110111111101121121222211212222111122112211222212212121121222121121112222112111112121111111111111111111111111", "positions_angstrom": [[3.092, 1.121, 7.556], [1.146, 8.969, 10.198], [5.426, 5.873, 9.588], [6.701, 8.431, 10.922], [2.183, 6.984, 5.765], [3.866, 6.94, 7.806], [1.742, 2.317, 9.462], [10.31, 8.527, 9.35], [2.621, 8.204, 10.275], [9.058, 6.115, 8.474], [3.666, 8.801, 11.366], [5.565, 9.463, 7.398], [1.804, 0.98, 8.522], [10.45, 6.437, 10.768], [3.583, 2.873, 5.742], [0.832, 9.074, 6.404], [9.98, 3.529, 9.958], [8.568, 6.41, 6.964], [1.659, 10.339, 9.607], [7.041, 9.083, 7.959], [3.903, 4.361, 8.039], [0.636, 8.776, 11.718], [1.005, 6.893, 8.077], [4.42, 4.039, 6.525], [9.868, 6.897, 6.074], [6.885, 0.595, 15.794], [7.815, 2.068, 12.158], [9.535, 0.22, 5.395], [8.294, 2.97, 8.025], [0.289, 1.629, 11.644], [5.124, 8.02, 11.255], [8.001, 0.454, 5.928], [0.483, 0.132, 6.13], [3.167, 1.306, 5.951], [6.786, 10.088, 5.19], [8.024, 4.979, 6.341], [3.028, 4.544, 11.542], [6.023, 5.376, 12.218], [6.58, 5.61, 10.684], [7.524, 7.674, 7.206], [7.779, 2.079, 5.75], [0.487, 0.898, 7.577], [6.936, 9.117, 9.516], [7.427, 6.996, 10.829], [7.997, 10.326, 7.457], [5.934, 3.531, 6.732], [3.774, 6.914, 6.161], [8.436, 3.23, 9.623], [0.759, 2.816, 10.665], [3.324, 8.356, 12.877], [7.532, 3.424, 6.673], [3.366, 5.562, 12.739], [3.947, 5.738, 8.912], [5.308, 9.598, 5.801], [4.627, 8.132, 5.45], [0.841, 7.464, 6.553], [4.285, 0.281, 5.383], [7.97, 1.948, 10.553], [8.564, 0.997, 13.14], [4.766, -0.057, 13.904], [10.48, 7.345, 12.172], [4.343, 5.45, 5.697], [10.291, 6.888, 9.205], [8.343, -0.124, 16.139], [7.475, 4.435, 10.085], [1.546, 3.891, 11.595], [7.072, 9.588, 11.946], [2.982, 5.422, 10.156], [6.244, 1.743, 12.706], [1.712, 0.873, 5.319], [8.28, 7.734, 14.214], [3.867, -0.097, 11.217], [3.932, 2.558, 21.517], [6.109, 5.41, 18.756], [0.669, 9.958, 14.032], [9.133, 7.804, 23.472], [9.353, 3.032, 16.148], [10.429, 2.553, 23.1], [2.518, 7.805, 21.999], [5.181, 2.553, 23.102], [6.653, 9.553, 21.71], [0.135, 1.178, 13.583], [8.303, 9.649, 17.545], [9.182, 6.052, 21.514], [9.123, 9.428, 19.343], [9.132, 0.806, 23.472], [10.429, 6.052, 23.1], [10.431, 9.552, 23.101], [7.766, 0.803, 21.996], [4.024, 2.752, 19.413], [2.872, 9.54, 17.567], [1.403, 4.315, 18.2], [2.736, 2.85, 17.583], [9.181, 9.552, 21.514], [3.884, 7.806, 23.475], [4.052, 5.875, 16.44], [10.305, 7.573, 18.969], [3.883, 4.31, 23.476], [2.517, 4.306, 22.0], [1.582, 8.024, 18.195], [5.175, 1.496, 18.173], [1.074, 4.303, 23.522], [3.883, 0.806, 23.474], [9.133, 4.305, 23.473], [1.404, 6.055, 21.711], [7.829, 5.884, 17.922], [9.183, 2.554, 21.514], [6.326, 7.802, 23.52], [0.455, 9.96, 18.62], [6.655, 2.553, 21.711], [2.443, 4.789, 15.579], [5.181, 9.552, 23.101], [1.738, 0.852, 18.002], [7.889, 7.842, 19.894], [6.325, 0.803, 23.523], [10.372, 4.71, 16.674], [1.404, 2.554, 21.713], [1.404, 9.555, 21.712], [7.768, 4.303, 21.996], [8.361, 0.8, 19.84], [2.516, 0.805, 22.0], [9.069, 6.074, 19.394], [5.346, 5.384, 14.783], [7.766, 7.804, 21.997], [6.099, 2.412, 16.683], [2.27, 6.09, 17.77], [10.333, 4.468, 19.422], [3.932, 9.554, 21.516], [5.18, 6.052, 23.1], [6.653, 6.053, 21.709], [3.933, 6.056, 21.516], [7.863, 4.314, 19.912], [6.655, 7.865, 13.942], [1.075, 7.804, 23.524], [4.756, 2.683, 14.974], [2.871, 0.912, 19.71], [9.041, 2.703, 19.393], [9.472, 0.985, 15.824], [0.431, 2.864, 14.802], [1.075, 0.803, 23.524], [1.107, 7.821, 16.131], [6.325, 4.302, 23.522], [5.31, 4.071, 19.921], [2.451, 1.652, 13.527], [7.964, 3.569, 12.694], [0.518, 6.168, 15.293], [9.021, 7.737, 12.773], [2.599, 2.761, 15.279], [3.928, 7.413, 15.248], [7.498, 3.383, 15.291], [4.114, 1.383, 12.489], [4.104, 3.294, 11.734], [8.384, 9.279, 14.895], [0.13, 2.325, 18.043], [4.937, 6.881, 18.055], [6.702, 10.237, 13.751], [2.62, 9.414, 14.944], [6.221, 3.877, 13.742], [9.017, 6.645, 15.12], [4.738, 6.84, 13.403], [5.315, 4.301, 17.255], [0.744, 6.557, 13.353], [2.698, 8.027, 19.824], [2.087, 0.982, 16.048], [7.932, 2.659, 17.681], [4.482, 9.298, 19.225], [2.514, 4.065, 19.842]]}, "notes_on_the_results": {"known_limit": "Where our DFT code holds a lanthanide's 4f shell in the core, it uses pslibrary's PAW files with an added f projector. That projector was set by agreement with VASP, so a repeat in VASP isn't wholly independent. "}, "run_times": ["melt and quench of 2 cells with the learned potential PET-MAD, 64 runs (167 atoms): 2,138 to 7,939 s each on 4 vCPUs (AMD EPYC, Intel Xeon).", "r²SCAN relaxation in our DFT code, 128 runs (167 atoms): 136 to 1,283 s each on 16 vCPUs (AMD EPYC, Intel Xeon).", "HSE06 single point in our DFT code, 4 runs (167 atoms): 531 to 1,352 s each on 16 vCPUs (AMD EPYC, Intel Xeon)."]}